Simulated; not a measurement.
{"property": "core-level binding energies and their shifts (XPS)", "surface": "fluorinated β-Ga₂O₃(010), with 2.9 terminal F and 8.7 bridging F per nm²", "species": "SiMe3Cl (chlorotrimethylsilane), after a reaction on the surface. It is split into C3H9Si (bonded to the surface's F) and Cl (bonded to the surface's Ga). Within the adsorbate 1 Si–Cl bond opened. Within the slab 3 Ga–F bonds opened and 2 Ga–F bonds formed.", "structure_from": "r²SCAN+rVV10 in our DFT code relaxed it, after a search with a learned potential. That search was for the whole adsorbate and met this product on the way, so other products may lie lower, and the barrier to it wasn't calculated. In that functional it lies at -1.94 eV from the clean slab and the free adsorbate.", "series": ["Core levels of the products of the adsorption of trimethylsilyl compounds, Me3SiX, on fluorinated β-Ga₂O₃(010), with 2.9 terminal F and 8.7 bridging F per nm², changing the group X", "Core levels of the products of the adsorption of the methylchlorosilanes on fluorinated β-Ga₂O₃(010), with 2.9 terminal F and 8.7 bridging F per nm², changing the number of Cl", "Core levels of the products of the adsorption of SiMe3Cl on fluorinated crystalline oxides, changing the oxide", "Core levels of the products of the adsorption of SiMe3Cl on β-Ga₂O₃(010), changing how the surface is ended"], "slab": "The slab was cut from the bulk crystal, with 6 planes, of which the lowest 2 are held. Some of the top layer's O were each exchanged for two F, at places that were sought with the learned potential PET-MAD and ranked in r²SCAN+rVV10. Its back has the same ending, which is held too. Here its cell has 32 F, 48 Ga, 56 O, Si, 3 C, 9 H and Cl in all, on 1.37 nm², which makes 0.73 of the added species per nm². The clean face is metastable, as a rearranged form of a slab of 136 atoms lies about 1.6 eV lower in r²SCAN+rVV10.", "definition": "A binding energy is the energy that takes one electron out of that atom's core shell, with the other electrons relaxed and the nuclei held, as in the main line of an X-ray photoelectron spectrum (XPS). It counts from the clean face's vacuum level, with the substrate's own lines held where they are on the clean face, as spectra are aligned in practice. A measured spectrum counts from the sample's Fermi level, and so lies several eV lower, so it's the distances between the lines here, the substrate's included, that compare with one. A shift is this line less the other, so that a positive one is a higher binding energy. Its initial-state part is the change in the depth of the shell's Kohn–Sham level without a hole, and its final-state part is the rest, which is negative where the hole is better screened. Satellites, multiplets and vibrations are left out.", "method": "Plane-wave PAW DFT in VASP 6.6.1, in r²SCAN, HSE06 and PBEsol, all on that one structure, with a cutoff of 450 eV, real-space projectors, Gaussian smearing of 0.05 eV, the Γ point, and the Coulomb kernel cut off across the vacuum. The PAW files are F, Ga_d, O, Si_GW, C, H and Cl_GW. Each energy is the difference of two self-consistent total energies, with and without the hole (ΔSCF). The hole is spherical and has no spin, and the rest of the core is frozen. The runs have no spin. The electron leaves the slab. Our own classical correction turns the thin slab, with a hole in every cell, into a thick solid with one hole. It treats the hole as a charge in a layered dielectric (after Komsa and Pasquarello, Phys. Rev. Lett. 110, 095505, 2013), whose permittivity is the slab's own answer to a field in r²SCAN. With a hole the bands' fillings are held, with few or no empty bands, so VASP's warnings of too few bands and of their order are expected. The energy is minimised until a step gains under 3 meV, or for at most 16 steps (twice, if those still gain over 30), in PBEsol from the ground state's orbitals, and then in each other functional from the last one's. That aims at the state which grows out of the ground state, though where the hole pulls an empty level down, electrons can drift into it. Charges are Bader's, from critic2, and count the hole's own. They're only a rough guide to a shift, since a hole makes its atom's basin swell, and the border between two atoms of one element moves easily. So a species' gain of Bader electrons overstates what the hole draws from the slab, most of all where its atom is bonded to the surface. A bond here is a distance within about 0.4 Å of the sum of two covalent radii. For H that is 0.3 Å, so a line's fragment may be named without an H that bridges to the surface.", "scale": "The calculation gives only differences, so each functional is made to match one measured line of each element, which no shift depends on: Si 2p3/2 at 107.1 eV in SiH4 gas (our estimate from the 107.3 eV that Ozaki et al., 2016 give for Si 2p, which we take for the doublet's centre); Cl 2p3/2 at 207.39 eV in HCl gas (as given by Beach, 1985); C 1s at 290.84 eV in CH4 gas (as given by Wang and Chong, 2025); F 1s at 694.31 eV in HF gas (as given by Beach, 1985); Ga 2p3/2 at 1116.4 eV from the Fermi level in gallium (as given by the X-Ray Data Booklet), with HSE06 made to match r²SCAN on GaMe3 gas instead; O 1s at 539.9 eV in H2O gas (as given by Ozaki et al., 2016). ", "known_errors": "Our lab check was on OH, water and small molecules on oxides, half of them on TiO₂. r²SCAN missed 14 measured shifts between two lines of one element in one sample by 0.30 eV on average, or 11% of their mean size (HSE06 by 0.31 eV and PBEsol by 0.29 eV), and by 1.1 at most, and had the right sign in 14 of the 14 of 0.2 eV or more. It missed 4 distances between lines of unlike elements by 0.34 eV on average, or 0.16% (HSE06 by 0.26 eV and PBEsol by 0.53 eV), and by 0.5 at most. That met our own marks. It had no case like this one, with such a species on this sort of substrate, so these values' errors may be larger. The scale of Ga is set in a metallic crystal, and carries over to other materials less well. On such scales r²SCAN's binding energies of gases were off from measurements by -0.1 to +0.1 eV for Sn, -1.2 to -0.3 eV for Ti, -1.1 to -0.3 eV for Cr, +0.3 to +0.4 eV for Fe and +0.2 to +0.9 eV for Co (at most 0.3%), and no other element was tested. A distance between such a line and another element's has that error too, and shifts between like compounds should be surer. On the molecules by which we chose the PAW files, r²SCAN's shifts differed on average from those of all-electron PySCF, whose whole core relaxes, by 0.18 eV for Si (7%; 6 molecules; 0.11 eV in the final-state part alone), 0.09 eV for Cl (3%; 7 molecules; 0.03 eV in the final-state part alone), 0.05 eV for C (1%; 10 molecules; 0.03 eV in the final-state part alone), 0.03 eV for F (3%; 8 molecules; 0.01 eV in the final-state part alone), 0.04 eV for Ga (2%; 4 molecules; 0.29 eV in the final-state part alone) and 0.03 eV for O (2%; 8 molecules; 0.05 eV in the final-state part alone). In tests on a few insulators and semiconductors, a line moved by 0.03 eV on average and 0.16 at most with the holes twice as far apart, at the same coverage (21 holes, in PBEsol); by 0.03 eV on average and 0.10 at most with a thicker slab (9 holes, in PBEsol); by 0.01 eV on average and 0.08 at most with a finer k-mesh (15 holes, in PBEsol); by 0.03 eV on average and 0.13 at most with a cutoff of 600 eV and exact projectors (9 holes, in r²SCAN). Between our thin slabs of one compound, the distance of the substrate's own lines from each other varies by up to about 0.4 eV (0.7 in SrTiO₃). No shift of a surface species from a free molecule was checked against measurements, and such a one also has the error of the face's vacuum level. The lines are for this coverage, and include the field of the species in the other cells. In three PBEsol tests outside metals, a quarter of the coverage moved a line by 0.14 to 0.37 eV, or 14 to 27% of the species' change to the vacuum level. A line also depends on its structure: bonds 0.02 Å shorter moved one molecule's Hf 4f by 0.22 eV.", "not_calculated": "The lines of 1 further sort of atom in or beside the species.", "substrate": {"about": "Its own lines are of a hole on one atom near the clean slab's middle, which is only 5 Å under its outermost atoms, moved by their initial-state shifts to the mean of that element's atoms there.", "binding_energy_eV": {"Ga 2p3/2": {"r²SCAN": 1124.6, "HSE06": 1124.79, "PBEsol": 1124.34}, "O 1s": {"r²SCAN": 537.87, "HSE06": 537.91, "PBEsol": 537.9}}, "standard_deviation_of_those_atoms'_levels_in_r²SCAN_eV": {"Ga": 0.11, "O": 0.19}, "electronic_permittivity_in_the_slab's_middle_in_r²SCAN": 3.7, "change_of_the_vacuum_level_from_the_clean_face's_in_r²SCAN_eV": -0.86}, "lines": [{"line": "Si 2p3/2", "atom": "Si1", "which_is": "Si in C3H9Si, bonded to 3 C, and to F of the surface", "atoms_like_it_with_itself": 1, "bond_lengths_ang": {"C": [1.84, 1.84, 1.85], "surface F": [1.7]}, "height_over_the_clean_face's_outermost_heavy_atom_ang": 1.6, "binding_energy_eV": {"r²SCAN": 107.5, "HSE06": 107.55, "PBEsol": 107.4}, "shifts": [{"from": "free SiMe3Cl's Si bonded to 3 C and Cl", "eV": {"r²SCAN": 0.58, "HSE06": 0.61, "PBEsol": 0.51}, "initial-state_part_in_r²SCAN_eV": 1.13, "final-state_part_in_r²SCAN_eV": -0.55}], "in_r²SCAN": {"bader_charge_without_and_with_the_hole_e": [2.88, 2.09], "species'_gain_of_bader_electrons_with_the_hole": 0.17, "correction_for_the_hole's_images_already_included_eV": 2.76}}, {"line": "Cl 2p3/2", "atom": "Cl2", "which_is": "Cl, bonded to 2 Ga of the surface", "atoms_like_it_with_itself": 1, "bond_lengths_ang": {"surface Ga": [2.36, 2.37]}, "height_over_the_clean_face's_outermost_heavy_atom_ang": 0.2, "binding_energy_eV": {"r²SCAN": 206.63, "HSE06": 206.69, "PBEsol": 206.56}, "shifts": [{"from": "free SiMe3Cl's Cl bonded to Si", "eV": {"r²SCAN": 1.31, "HSE06": 1.39, "PBEsol": 1.24}, "initial-state_part_in_r²SCAN_eV": 2.81, "final-state_part_in_r²SCAN_eV": -1.5}], "in_r²SCAN": {"bader_charge_without_and_with_the_hole_e": [-0.53, 0.11], "species'_gain_of_bader_electrons_with_the_hole": 0.34, "correction_for_the_hole's_images_already_included_eV": 2.43}}, {"line": "C 1s", "atom": "C3", "which_is": "C in C3H9Si, bonded to 3 H and Si", "atoms_like_it_with_itself": 3, "bond_lengths_ang": {"H": [1.09, 1.09, 1.09], "Si": [1.84]}, "height_over_the_clean_face's_outermost_heavy_atom_ang": 2.2, "binding_energy_eV": {"r²SCAN": 290.03, "HSE06": 290.08, "PBEsol": 290.06}, "shifts": [{"from": "free SiMe3Cl's C bonded to 3 H and Si", "eV": {"r²SCAN": -0.11, "HSE06": -0.09, "PBEsol": -0.13}, "initial-state_part_in_r²SCAN_eV": 0.62, "final-state_part_in_r²SCAN_eV": -0.73}], "in_r²SCAN": {"bader_charge_without_and_with_the_hole_e": [-0.72, -1.43], "species'_gain_of_bader_electrons_with_the_hole": 0.08, "range_of_the_like_atoms'_initial-state_shifts_from_this_one_eV": [-0.01, 0.24], "correction_for_the_hole's_images_already_included_eV": 2.81}}, {"line": "F 1s", "atom": "F4", "which_is": "surface F bonded to Ga, and to Si of the species", "atoms_like_it_with_itself": 1, "bond_lengths_ang": {"Ga": [2.05], "species Si": [1.7]}, "height_over_the_clean_face's_outermost_heavy_atom_ang": -0.1, "binding_energy_eV": {"r²SCAN": 692.89, "HSE06": 692.82, "PBEsol": 692.73}, "in_r²SCAN": {"bader_charge_without_and_with_the_hole_e": [-0.85, -0.07], "correction_for_the_hole's_images_already_included_eV": 2.57}}, {"line": "Ga 2p3/2", "atom": "Ga5", "which_is": "surface Ga bonded to 2 O and 2 F, and to Cl of the species", "atoms_like_it_with_itself": 2, "bond_lengths_ang": {"O": [1.84, 1.85], "F": [1.96, 1.97], "species Cl": [2.36]}, "height_over_the_clean_face's_outermost_heavy_atom_ang": -1.2, "binding_energy_eV": {"r²SCAN": 1125.49, "HSE06": 1125.69, "PBEsol": 1125.17}, "shifts": [{"from": "the substrate's own line", "eV": {"r²SCAN": 0.89, "HSE06": 0.91, "PBEsol": 0.83}, "initial-state_part_in_r²SCAN_eV": 0.69, "final-state_part_in_r²SCAN_eV": 0.2}], "in_r²SCAN": {"bader_charge_without_and_with_the_hole_e": [1.97, 2.33], "correction_for_the_hole's_images_already_included_eV": 2.32}}, {"line": "Ga 2p3/2", "atom": "Ga6", "which_is": "surface Ga bonded to 5 O and F", "atoms_like_it_with_itself": 1, "bond_lengths_ang": {"O": [1.91, 1.93, 1.96, 1.99, 2.08], "F": [2.01]}, "height_over_the_clean_face's_outermost_heavy_atom_ang": -2.9, "binding_energy_eV": {"r²SCAN": 1124.61, "HSE06": 1124.8, "PBEsol": 1124.34}, "shifts": [{"from": "the substrate's own line", "eV": {"r²SCAN": 0.01, "HSE06": 0.02, "PBEsol": 0.0}, "initial-state_part_in_r²SCAN_eV": -0.15, "final-state_part_in_r²SCAN_eV": 0.16}], "in_r²SCAN": {"bader_charge_without_and_with_the_hole_e": [2.02, 2.44], "correction_for_the_hole's_images_already_included_eV": 2.21}}, {"line": "Ga 2p3/2", "atom": "Ga7", "which_is": "surface Ga bonded to 3 F and 3 O", "atoms_like_it_with_itself": 1, "bond_lengths_ang": {"F": [1.78, 2.0, 2.05], "O": [1.88, 1.91, 2.09]}, "height_over_the_clean_face's_outermost_heavy_atom_ang": -1.5, "binding_energy_eV": {"r²SCAN": 1124.48, "HSE06": 1124.66, "PBEsol": 1124.19}, "shifts": [{"from": "the substrate's own line", "eV": {"r²SCAN": -0.12, "HSE06": -0.12, "PBEsol": -0.15}, "initial-state_part_in_r²SCAN_eV": -0.6, "final-state_part_in_r²SCAN_eV": 0.48}], "in_r²SCAN": {"bader_charge_without_and_with_the_hole_e": [2.07, 2.51], "correction_for_the_hole's_images_already_included_eV": 2.33}}], "agreement_of_the_functionals": {"shifts_whose_sign_they_agree_on": 4, "shifts_whose_sign_they_disagree_on": 0, "other_shifts_within_0.1_eV_of_zero_in_one_or_more": 2, "their_mean_span": "0.07 eV, or 14% of the shifts' mean size"}, "clean_face's_top_atoms'_binding_energies_in_r²SCAN_eV": ["F bonded to Ga, 0.0 Å deep: 690.63", "Ga bonded to 2 O and 3 F, 1.2 Å deep: 1125.61", "F bonded to 2 Ga, 0.2 Å deep: 692.26", "Ga bonded to 2 F and 3 O, 1.6 Å deep: 1124.67", "Ga bonded to 5 O and F, 2.9 Å deep: 1124.67", "Ga bonded to 3 O and F, 3.0 Å deep: 1124.95"], "structure": {"about": "In Å, with z along the outward normal. The atoms with lines are numbered, and the rest of the species and the slab's nearest atoms follow.", "cell_ang": [[11.595, 0.0, 0.0], [-2.913, 11.854, 0.0], [0.0, 0.0, 24.0]], "atoms": ["Si1 0.00 0.00 0.00", "Cl2 1.74 4.38 -1.33", "C3 1.74 -0.05 0.60", "F4 0.13 0.30 -1.66", "Ga5 3.36 3.46 -2.78", "Ga6 0.29 2.49 -4.46", "Ga7 -1.36 0.45 -3.06", "C -0.84 -1.63 0.14", "H -1.82 -1.65 -0.35", "H -0.22 -2.42 -0.30", "H -0.98 -1.89 1.19", "H 2.31 -0.84 0.10", "H 2.27 0.89 0.45", "H 1.73 -0.27 1.68", "C -0.95 1.45 0.65", "H -0.50 2.39 0.29", "H -1.99 1.42 0.33", "H -0.91 1.47 1.74", "F -2.59 0.34 -1.79", "O 4.71 2.27 -3.18", "O 3.22 4.40 -4.37", "O -1.14 2.31 -3.17", "O -2.44 0.28 -4.64", "O 0.27 4.40 -4.37", "O 1.57 2.46 -5.94", "F 1.87 2.28 -3.25", "F 4.77 4.37 -1.74", "O 0.13 0.50 -4.52", "F -1.08 -1.54 -3.12", "O -1.04 2.33 -6.04", "Ga 0.12 5.33 -2.77", "F -3.06 -3.37 -1.56", "F 3.77 0.31 -1.55", "F 1.66 -1.52 -3.16", "F 1.62 6.51 -3.23", "F 2.56 -3.32 -1.51", "F -1.29 4.42 -1.74", "Ga 0.40 2.55 -7.46", "Ga -1.24 0.33 -6.12", "Ga 3.18 3.32 -5.88", "F -3.97 2.28 -3.25", "Ga -4.07 -0.45 -4.60"]}, "run_times": ["the ground state of a slab in VASP, in PBEsol and then r²SCAN and then HSE06, with its answer to a field (150 atoms): 4,028 s on 16 vCPUs (Intel Xeon).", "a core hole of a slab in VASP, in PBEsol and then r²SCAN and then HSE06, 7 runs (150 atoms): 2,447 to 4,104 s each on 16 vCPUs (AMD EPYC, Intel Xeon)."]}